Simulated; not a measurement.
{"formula": "Sr2YSbO6", "space_group": "P2_1/c", "property": "elastic stiffness", "method": {"name": "r²SCAN, from the stresses under strains of about 1% with the atoms relaxed, at 0 K", "program": "dft", "known_error": "In our tests of r²SCAN on semiconductors and insulators without moments, the bulk modulus was typically 6% from the measured one (167 crystals), and the shear modulus 4%, mostly too high (57)."}, "notes": ["The constants are the independent ones, in Voigt's notation, with x along a and y in the plane of a and b.", "The first three moduli are a polycrystal's, as Hill's means of Reuss's and Voigt's bounds, and they give the sound speeds and the Debye temperature. The hydrostatic bulk modulus is a single crystal's, in the limit of zero pressure. The minimum conductivity is Cahill's estimate of what vibrations alone would carry in the same solid fully disordered, at high temperature, and isn't the crystal's.", "An elastically stable crystal can still have unstable vibrations.", "The values leave out spin–orbit coupling.", "The remaining notes are on the crystal's structure and ground state.", "The gap in r²SCAN is typically 20 to 30% too narrow, by our tests."], "caution": "The crystal's structure or ground state is in some doubt; see the notes after the results.", "structure": {"cell": {"a": 5.814, "b": 5.865, "c": 10.07, "beta": 125.03}, "sites": [["Sr", "4e", 0.2583, 0.0328, 0.7505], ["Y", "2a", 0, 0, 0], ["Sb", "2d", 0.5, 0, 0.5], ["O", "4e", 0.1893, 0.0201, 0.2651], ["O", "4e", 0.2683, 0.7008, 0.039], ["O", "4e", 0.3438, 0.228, 0.0414]], "relaxed_in": "r²SCAN", "starting_structure": "a calculated one from the Materials Project"}, "values": {"bulk_modulus_GPa": 145, "shear_modulus_GPa": 77.8, "young_modulus_GPa": 198, "poisson_ratio": 0.27, "elastically_stable": true, "elastic_constants_GPa": {"C11": 239, "C12": 113, "C13": 89.3, "C22": 238, "C23": 79.3, "C33": 266, "C44": 79.2, "C55": 71.4, "C66": 89.0, "C15": -1.2, "C25": 5.3, "C35": -6.2, "C46": 5.5}, "density_g_per_cm3": 5.69, "hydrostatic_bulk_modulus_GPa": 145, "bulk_modulus_bounds_GPa": [145, 145], "shear_modulus_bounds_GPa": [76.9, 78.7], "universal_anisotropy_index": 0.12, "bulk_over_shear_modulus": 1.86, "young_moduli_along_x_y_z_GPa": [174, 178, 225], "linear_compressibilities_along_x_y_z_per_TPa": [2.2, 2.39, 2.31], "longitudinal_sound_speed_km_per_s": 6.61, "transverse_sound_speed_km_per_s": 3.7, "mean_sound_speed_km_per_s": 4.12, "debye_temperature_K": 508, "minimum_lattice_thermal_conductivity_W_per_m_K": 1.3}, "ground_state": {"method": "r²SCAN", "program": "dft", "energy_above_hull_meV_per_atom": 0, "magnetic_order": "none"}, "notes_on_the_results": {"notes": ["The remaining notes are on the crystal's structure and ground state.", "Learned potentials relaxed some other structures of this formula and put them higher, and DFT didn't calculate them, so one may still be lower."]}, "run_times": {"this_property": ["r²SCAN relaxation in a fixed cell for the elastic constants, 7 runs (20 atoms, 72 k-points): from 7 s (1 step) to 29 s (5 steps) on 16 vCPUs, summing to 1.9 min.", "r²SCAN relaxation in a fixed cell for the elastic constants, 2 runs (20 atoms, 72 k-points, 4 steps): 35 to 38 s each on 4 vCPUs.", "Together these used 34 vCPU-minutes."]}}